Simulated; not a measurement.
{"formula": "Sr3Ga3N5", "space_group": "P-1", "property": "Bader charges", "method": {"name": "r²SCAN, with Bader's analysis of the density", "program": "our DFT code", "known_error": "In our tests on over 100 crystals, our DFT code's and VASP's mean charges of an element differed by 0.01 e in the median, and by about 0.3 e at most, in perchlorates, where our DFT code's match a calculation with all the electrons."}, "notes": ["Sites are numbered by element in the order of the structure's list, and are given only where an element's atoms differ by 0.05 e or more.", "A Bader charge is not an oxidation state: in a salt it's usually smaller, and in an alloy it also counts how the atoms share the space.", "Our own script averages the atoms' charges, and gives any maximum of the density on a bond between two like atoms of a non-metal or metalloid to those atoms.", "The remaining notes are on the crystal's structure and ground state.", "The gap in r²SCAN is typically 20 to 30% too narrow, by our tests."], "structure": {"cell": {"a": 5.932, "b": 7.212, "c": 8.684, "alpha": 108.36, "beta": 103.6, "gamma": 95.26}, "sites": [["Sr", "2i", 0.1563, 0.1548, 0.2025], ["Sr", "2i", 0.1681, 0.3623, 0.8733], ["Sr", "2i", 0.3185, 0.911, 0.6087], ["Ga", "2i", 0.2089, 0.455, 0.5686], ["Ga", "2i", 0.3775, 0.6212, 0.2844], ["Ga", "2i", 0.4088, 0.8159, 0.973], ["N", "2i", 0.1139, 0.5525, 0.3817], ["N", "2i", 0.2458, 0.7231, 0.11], ["N", "2i", 0.2658, 0.0267, 0.9061], ["N", "2i", 0.3389, 0.213, 0.5272], ["N", "2i", 0.4553, 0.6094, 0.7771]], "relaxed_in": "r²SCAN", "starting_structure": "a measured one from the Crystallography Open Database"}, "values": {"mean_charges_e": {"Sr": 1.48, "Ga": 1.49, "N": -1.78}, "charges_of_unlike_sites_e": {"N1": -1.76, "N2": -1.78, "N3": -1.83, "N4": -1.8, "N5": -1.75}, "mean_basin_volumes_Å3": {"Sr": 17.7, "Ga": 10.1, "N": 17.0}}, "ground_state": {"method": "r²SCAN", "program": "our DFT code", "energy_above_hull_meV_per_atom": 0, "magnetic_order": "none"}, "run_times": {"this_property": ["Our DFT code, r²SCAN single point with Bader charges (22 atoms, 140 k-points): 12 s on 16 vCPUs (AMD EPYC)."]}}